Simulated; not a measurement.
{"formula": "V6MnRh", "space_group": "Amm2", "property": "Bader charges", "method": {"name": "r²SCAN, with Bader's analysis of the density", "program": "our DFT code", "known_error": "In our tests on over 100 crystals, our DFT code's and VASP's mean charges of an element differed by 0.01 e in the median, and by about 0.3 e at most, in perchlorates, where our DFT code's match a calculation with all the electrons."}, "notes": ["Sites are numbered by element in the order of the structure's list, and are given only where an element's atoms differ by 0.05 e or more.", "A Bader charge is not an oxidation state: in a salt it's usually smaller, and in an alloy it also counts how the atoms share the space.", "Our own script averages the atoms' charges, and gives any maximum of the density on a bond between two like atoms of a non-metal or metalloid to those atoms.", "Electrons between the atoms, as in an electride, count as an atom's unless the density has a maximum there.", "The remaining notes are on the crystal's structure and ground state.", "r²SCAN can give a metal moments that are too large, or that the real one lacks, and can choose the wrong order."], "structure": {"cell": {"a": 4.161, "b": 5.935, "c": 8.363}, "sites": [["V", "2a", 0, 0, 0], ["V", "2b", 0.5, 0, 0.2467], ["V", "4d", 0, 0.2421, 0.2474], ["V", "4e", 0.5, 0.2476, 0.4977], ["Mn", "2a", 0, 0, 0.4954], ["Rh", "2b", 0.5, 0, 0.747]], "relaxed_in": "r²SCAN", "starting_structure": "a calculated one from the Alexandria database"}, "values": {"mean_charges_e": {"V": 0.44, "Mn": -0.8, "Rh": -1.81}, "charges_of_unlike_sites_e": {"V1": 0.23, "V2": 0.23, "V3": 0.52, "V4": 0.55}, "mean_basin_volumes_Å3": {"V": 11.5, "Mn": 14.8, "Rh": 19.6}}, "ground_state": {"method": "r²SCAN", "program": "our DFT code", "energy_above_hull_meV_per_atom": 49, "magnetic_order": "ferrimagnetic"}, "run_times": {"this_property": ["Our DFT code, r²SCAN single point with Bader charges (8 atoms, 864 k-points, spin-polarised): 97 s on 16 vCPUs (AMD EPYC)."]}}